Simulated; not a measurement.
{"material": "amorphous SiO₂/largely crystalline HfO₂ with an oxide layer of 75% Sc and 25% Ta", "family": "dipole layers between amorphous silica and largely crystalline hafnia", "design": {"dopant": "Ta", "codopant": "Sc", "share": 75}, "added_cations_1e14_per_cm2": {"Sc": 5.44, "Ta": 1.81}, "method": "Learned potentials made this structure. NEP89 quenched the two films, and PET-MAD relaxed them, and then, with every mass set to 25 u, melted the middle of the stack at 5000 K, held it at 3200 K for 4.5 ps, cooled it to 1400 K in 9 ps and then to 100 K, and relaxed it. r²SCAN at 500 eV (PAW, Γ point, dipole correction) then relaxed it for up to 12 steps, towards 0.12 eV/Å. Atoms tagged 0 stayed where the potentials put them, and those tagged 2 moved as one body. The undoped stacks' and crystalline oxides' values were calculated beforehand in the DFT code, with the same PAW files. A threshold shift is the vacuum step of a blank, which is the same stack with a layer of HfO₂, less this stack's.", "check_against_measurements": "This method missed its check: for six elements, differences between mean shifts were 0.32 V off, where 0.25 was allowed and predicting no change gives 0.44. That supports a large change's direction, and not its size. The other quantities are unchecked. Measured with Sc alone, in other stacks: −0.05 V for a whole film of its oxide, with fixed charge taken out (Adachi et al., ECS Transactions 11(4), 157, 2007).", "limits": "There is no silicon channel, gate metal or fixed charge, and the layer was put at the interface by hand. The potentials have no explicit long-range electrostatics. PET-MAD's energies favour large dipoles more than r²SCAN's do, so it probably exaggerates differences between layers. The slab's free faces can set its gap. The melt's height is fixed by an assumed volume for each oxide, which the added thickness mostly repeats.", "note": "This is one small glass. Its step scatters from glass to glass by 0.6 to 1.2 V, depending on the layer, so only the mean of many is a prediction. A state's shares are as the DFT code divides it among the atoms, and another division would give other shares.", "zero_of_the_shifts": "The blank only adds HfO₂ to HfO₂, which should shift nothing, yet its vacuum step lies 0.26 ± 0.05 V from that of the stack with no layer, for an unknown cause. So the zero of these shifts is unsure by about that much, and those from the blank were mostly more negative than the measured ones. This layer's mean shift is negative from the blank and positive from the stack with no layer, so the calculation doesn't show which way it moves a threshold.", "threshold_shift_of_all_cells_V": {"mean": -0.131, "standard_error": 0.081, "cells": 126, "mean_from_the_stack_with_no_layer": 0.129}, "r2SCAN": {"vacuum_step_hafnia_less_silica_eV": -0.237, "slab_gap_eV": 4.065, "highest_filled_state_shares": {"Si": 0.0, "O": 0.95, "Hf": 0.04, "Sc": 0.0, "Ta": 0.0}, "lowest_empty_state_shares": {"Si": 0.01, "O": 0.3, "Hf": 0.04, "Sc": 0.39, "Ta": 0.27}, "threshold_shift_V": -1.004, "largest_force_left_eV_per_angstrom": 0.119, "dopants": {"Sc": {"effective_coordination_number": 5.08, "oxygen_bond_angstrom": 2.08, "share_of_its_oxygens_on_Si": 0.4, "share_of_its_oxygens_on_Hf": 0.6}, "Ta": {"effective_coordination_number": 5.83, "oxygen_bond_angstrom": 1.995, "share_of_its_oxygens_on_Si": 0.23, "share_of_its_oxygens_on_Hf": 0.77}}, "Si_O_Si_bridges": 41, "oxygens_on_one_Si": 14, "O_O_bonds": 0}, "structure_from_the_learned_potentials": {"cell_angstrom": [10.5, 10.5, 29.0], "elements": "Si Si O O O O Si Si O Si Si Si O O Si O O O O O Si Si Si O Si Si O O Si Si O Si O O O O O Si Si O O O O O O O O O O O Si O Si O O O Si O O O Si O O O O O O O O Si Si O O O O O Hf Hf Hf O O O Hf O O O O O Hf O Hf O Hf O O O O Hf O O Hf O Hf Hf Hf O O Hf Hf O Hf O O O O O Hf O O O O O Hf Hf Hf O Hf O Hf O O O O O O Hf O O O O O Hf O Hf O Sc O O O O Ta O Sc O O O O Sc O O Sc Sc O Sc Ta O", "tags": "1110111010001000001010101001111100010000111001100100101001011110011001011121111112121222212121211222122211121122221211122121211222111122222211211111111111111111111111", "positions_angstrom": [[2.438, 0.377, 12.535], [8.171, 1.064, 9.228], [1.926, 5.647, 9.57], [2.651, 1.291, 7.244], [6.45, 7.342, 12.438], [8.432, 4.929, 11.468], [4.892, 7.522, 12.13], [8.625, 1.405, 6.135], [4.231, 6.071, 11.858], [2.862, 2.906, 7.175], [1.826, 6.92, 8.528], [10.411, 3.842, 6.085], [5.074, 2.064, 15.624], [6.499, 3.457, 7.408], [7.624, 4.631, 7.452], [4.256, 3.054, 6.253], [7.015, 5.874, 6.628], [8.949, 10.359, 5.712], [8.058, 10.499, 12.083], [7.37, 8.236, 5.587], [8.641, 1.137, 13.133], [3.783, 0.12, 7.282], [2.335, 4.121, 9.991], [3.461, 9.398, 6.251], [8.763, 9.545, 10.981], [7.291, 8.768, 8.793], [8.755, 1.414, 7.778], [4.627, 4.249, 13.579], [0.568, 2.902, 12.193], [7.541, 4.079, 10.418], [9.5, 2.382, 12.476], [2.704, 8.387, 14.195], [2.096, 7.242, 5.382], [6.136, 8.044, 7.903], [7.091, 1.838, 5.649], [1.664, 7.15, 14.025], [9.135, 4.276, 6.998], [0.604, 6.722, 5.869], [6.324, 7.329, 6.439], [3.176, 3.6, 8.633], [4.41, 8.39, 10.82], [3.923, 5.948, 15.692], [7.783, 2.45, 10.027], [7.843, 4.937, 9.016], [9.776, 2.42, 5.503], [7.775, 8.351, 10.291], [1.926, 8.243, 9.532], [1.421, 3.504, 6.668], [3.222, 7.095, 7.704], [9.359, 7.063, 13.854], [3.409, 7.758, 6.226], [8.639, 8.682, 7.834], [4.69, 4.507, 11.952], [4.869, 7.239, 5.718], [1.847, 9.498, 13.279], [10.0, 7.893, 5.604], [8.78, 8.806, 6.185], [2.79, 10.351, 11.063], [7.026, 10.352, 9.041], [6.02, 4.144, 11.083], [8.025, 8.422, 17.604], [5.796, 9.512, 15.456], [0.977, 3.406, 10.643], [5.224, 0.85, 7.057], [3.758, 9.966, 8.743], [1.082, 3.994, 13.279], [3.409, 3.841, 11.192], [0.204, 5.249, 5.248], [0.657, 6.54, 7.486], [3.208, 9.177, 10.028], [5.748, 2.313, 6.536], [9.348, 0.16, 9.956], [2.78, 3.47, 15.582], [5.881, 2.451, 20.003], [7.917, 2.456, 23.746], [7.091, 3.575, 16.357], [5.358, 4.452, 19.549], [2.928, 5.808, 17.562], [5.093, 7.736, 19.513], [1.074, 5.934, 20.173], [4.504, 4.281, 17.669], [2.667, 5.961, 23.74], [0.014, 7.544, 19.497], [10.359, 2.459, 23.689], [0.086, 8.882, 15.59], [7.919, 5.955, 23.741], [2.66, 9.46, 23.744], [10.312, 7.712, 21.732], [9.063, 7.708, 23.319], [8.234, 9.678, 16.601], [6.476, 9.456, 22.219], [0.907, 2.383, 20.08], [9.064, 0.705, 23.321], [1.369, 5.494, 15.946], [7.59, 4.203, 21.93], [3.795, 9.554, 19.345], [6.452, 8.052, 17.879], [3.811, 0.707, 23.319], [5.063, 0.706, 21.734], [7.592, 0.704, 21.933], [0.584, 3.631, 16.434], [5.063, 7.705, 21.732], [3.811, 7.709, 23.316], [3.813, 4.208, 23.321], [10.466, 0.68, 19.624], [6.258, 9.46, 20.123], [8.657, 1.194, 19.466], [1.227, 5.961, 22.213], [3.143, 1.515, 15.516], [3.87, 5.966, 19.44], [6.477, 5.955, 22.218], [7.591, 7.707, 21.931], [5.063, 4.206, 21.736], [10.314, 0.707, 21.733], [0.939, 9.38, 20.06], [10.36, 5.96, 23.686], [5.215, 4.163, 15.736], [3.179, 0.636, 17.286], [9.715, 3.29, 17.954], [2.341, 7.711, 21.925], [2.342, 0.71, 21.928], [9.46, 4.833, 15.897], [6.476, 2.453, 22.219], [6.66, 0.705, 15.777], [1.224, 9.461, 22.214], [8.917, 8.614, 18.93], [5.242, 0.513, 19.513], [10.355, 9.461, 23.688], [1.228, 2.459, 22.216], [2.666, 2.46, 23.745], [9.416, 5.784, 18.772], [6.292, 6.152, 20.121], [6.253, 0.904, 17.835], [7.228, 4.298, 18.689], [5.102, 9.456, 23.686], [9.064, 4.204, 23.316], [5.108, 2.456, 23.693], [5.109, 5.96, 23.692], [7.912, 9.456, 23.752], [2.342, 4.209, 21.93], [1.59, 4.266, 18.117], [0.112, 4.269, 19.542], [10.314, 4.205, 21.731], [2.516, 9.3, 17.739], [0.873, 1.66, 15.737], [8.322, 6.766, 12.155], [0.528, 10.449, 17.728], [3.966, 7.705, 17.665], [4.15, 8.087, 13.509], [8.665, 1.478, 16.425], [10.011, 0.206, 16.09], [7.392, 1.495, 14.046], [2.497, 5.101, 14.235], [9.75, 8.489, 11.675], [6.447, 5.914, 16.192], [2.946, 8.952, 15.679], [1.359, 7.495, 17.944], [10.41, 8.75, 13.543], [1.291, 1.458, 12.377], [3.484, 0.863, 13.635], [10.316, 6.786, 15.614], [7.741, 2.322, 18.192], [9.676, 0.186, 14.052], [5.256, 7.731, 16.049], [8.007, 5.18, 17.122], [8.62, 7.119, 16.775]]}, "structure_after_r2SCAN": {"cell_angstrom": [10.5, 10.5, 29.0], "elements": "Si Si O O O O Si Si O Si Si Si O O Si O O O O O Si Si Si O Si Si O O Si Si O Si O O O O O Si Si O O O O O O O O O O O Si O Si O O O Si O O O Si O O O O O O O O Si Si O O O O O Hf Hf Hf O O O Hf O O O O O Hf O Hf O Hf O O O O Hf O O Hf O Hf Hf Hf O O Hf Hf O Hf O O O O O Hf O O O O O Hf Hf Hf O Hf O Hf O O O O O O Hf O O O O O Hf O Hf O Sc O O O O Ta O Sc O O O O Sc O O Sc Sc O Sc Ta O", "tags": "1110111010001000001010101001111100010000111001100100101001011110011001011121111112121222212121211222122211121122221211122121211222111122222211211111111111111111111111", "positions_angstrom": [[2.584, 0.313, 12.476], [8.208, 1.014, 9.221], [1.94, 5.648, 9.569], [2.651, 1.291, 7.244], [6.483, 7.178, 12.311], [8.462, 4.772, 11.458], [4.917, 7.392, 12.087], [8.625, 1.405, 6.135], [4.232, 5.905, 12.072], [2.862, 2.906, 7.175], [1.826, 6.92, 8.528], [10.411, 3.842, 6.085], [5.297, 1.662, 15.503], [6.499, 3.457, 7.408], [7.624, 4.631, 7.452], [4.256, 3.054, 6.253], [7.015, 5.874, 6.628], [8.949, 10.359, 5.712], [8.179, 10.333, 11.956], [7.37, 8.236, 5.587], [8.79, 0.95, 13.006], [3.783, 0.12, 7.282], [2.333, 4.114, 9.978], [3.461, 9.398, 6.251], [8.901, 9.428, 10.847], [7.291, 8.768, 8.793], [8.755, 1.414, 7.778], [4.88, 3.877, 13.394], [0.656, 2.783, 12.156], [7.579, 4.006, 10.363], [9.612, 2.217, 12.367], [2.816, 8.403, 14.122], [2.096, 7.242, 5.382], [6.136, 8.044, 7.903], [7.091, 1.838, 5.649], [1.873, 7.084, 13.944], [9.135, 4.276, 6.998], [0.604, 6.722, 5.869], [6.324, 7.329, 6.439], [3.176, 3.6, 8.633], [4.409, 8.13, 10.7], [4.212, 5.62, 15.396], [7.828, 2.391, 10.013], [7.843, 4.937, 9.016], [9.776, 2.42, 5.503], [7.808, 8.282, 10.24], [1.922, 8.244, 9.516], [1.421, 3.504, 6.668], [3.222, 7.095, 7.704], [9.54, 6.848, 13.57], [3.409, 7.758, 6.226], [8.639, 8.682, 7.834], [4.777, 4.358, 11.857], [4.869, 7.239, 5.718], [1.944, 9.42, 13.122], [10.0, 7.893, 5.604], [8.78, 8.806, 6.185], [3.041, 10.278, 11.045], [7.026, 10.352, 9.041], [6.017, 4.115, 10.865], [8.291, 8.066, 17.298], [6.017, 9.096, 15.18], [0.985, 3.424, 10.638], [5.224, 0.85, 7.057], [3.758, 9.966, 8.743], [1.156, 3.765, 13.349], [3.416, 3.8, 11.158], [0.204, 5.249, 5.248], [0.657, 6.54, 7.486], [3.273, 9.09, 9.996], [5.748, 2.313, 6.536], [9.424, 0.083, 9.834], [3.033, 3.1, 15.35], [6.074, 2.066, 19.607], [8.155, 2.066, 23.372], [7.384, 3.191, 16.061], [5.605, 4.089, 19.208], [3.181, 5.479, 17.265], [5.355, 7.391, 19.19], [1.312, 5.532, 19.798], [4.748, 3.935, 17.346], [2.905, 5.571, 23.366], [0.226, 7.141, 19.17], [10.597, 2.069, 23.315], [0.225, 8.587, 15.32], [8.157, 5.565, 23.367], [2.898, 9.07, 23.37], [10.55, 7.322, 21.358], [9.301, 7.318, 22.945], [8.452, 9.313, 16.281], [6.714, 9.066, 21.845], [1.163, 2.006, 19.685], [9.302, 0.315, 22.947], [1.673, 5.237, 15.643], [7.828, 3.813, 21.555], [3.964, 8.995, 19.275], [6.734, 7.642, 17.568], [4.049, 0.318, 22.945], [5.301, 0.316, 21.36], [7.83, 0.314, 21.559], [0.863, 3.352, 15.971], [5.301, 7.316, 21.358], [4.049, 7.319, 22.942], [4.051, 3.818, 22.946], [10.688, 0.321, 19.3], [6.435, 9.124, 19.734], [8.945, 0.995, 19.179], [1.465, 5.571, 21.839], [3.387, 1.112, 15.552], [4.108, 5.619, 19.093], [6.715, 5.565, 21.844], [7.829, 7.318, 21.557], [5.301, 3.817, 21.362], [10.552, 0.318, 21.359], [1.251, 8.989, 19.648], [10.598, 5.57, 23.312], [5.514, 3.755, 15.472], [3.676, 0.347, 17.52], [9.87, 3.094, 17.498], [2.579, 7.322, 21.551], [2.58, 0.321, 21.553], [9.74, 4.567, 15.482], [6.714, 2.064, 21.845], [6.884, 0.273, 15.552], [1.462, 9.071, 21.84], [9.192, 8.324, 18.608], [5.301, 0.172, 19.098], [10.593, 9.071, 23.314], [1.466, 2.07, 21.842], [2.904, 2.07, 23.371], [9.633, 5.454, 18.469], [6.536, 5.776, 19.777], [6.537, 0.475, 17.558], [7.472, 3.946, 18.378], [5.34, 9.066, 23.312], [9.302, 3.815, 22.942], [5.346, 2.066, 23.319], [5.347, 5.57, 23.318], [8.15, 9.067, 23.378], [2.58, 3.82, 21.555], [1.809, 3.919, 17.732], [0.349, 3.878, 19.141], [10.552, 3.816, 21.356], [2.699, 8.961, 17.725], [1.149, 1.328, 15.529], [8.382, 6.651, 11.992], [0.817, 10.15, 17.439], [4.179, 7.429, 17.285], [4.244, 8.094, 13.41], [8.882, 1.109, 16.185], [10.244, -0.103, 15.839], [7.532, 1.278, 13.898], [2.832, 4.882, 14.023], [9.913, 8.345, 11.426], [6.759, 5.51, 15.861], [2.967, 9.192, 15.533], [1.591, 7.147, 17.627], [10.592, 8.524, 13.3], [1.456, 1.38, 12.188], [3.628, 0.741, 13.581], [10.589, 6.5, 15.303], [7.913, 1.989, 17.9], [9.874, -0.023, 13.822], [5.615, 7.286, 15.796], [8.351, 4.787, 16.81], [8.897, 6.764, 16.487]]}, "run_times": ["melt and quench of 2 cells with the learned potential PET-MAD, 64 runs (166 atoms): 2,144 to 5,477 s each on 4 vCPUs (AMD EPYC, Intel Xeon).", "r²SCAN relaxation, 127 runs (166 atoms): 121 to 1,001 s each on 16 vCPUs (AMD EPYC, Intel Xeon).", "HSE06 single point, 4 runs (166 atoms): 422 to 528 s each on 16 vCPUs (AMD EPYC)."]}